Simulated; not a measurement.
{"formula": "Be4Te3Se", "space_group": "P-4m2", "property": "point defect", "of": {"defect": "I on Te's site", "site": ["Te", "2f", 0.5, 0.5, 0.2595]}, "method": {"name": "HSE06 supercell at one k-point, with the atoms held where r²SCAN left them after a search in PBEsol, and corrected for its size", "program": "VASP 6.6.1, with our DFT code for the band gap and the permittivities, and pydefect 0.10.1 for the correction"}, "notes": ["Only the nearest neighbours are listed, so longer bonds may be left out.", "The remaining notes are on the crystal's structure and ground state.", "The gap in r²SCAN is typically 20 to 30% too narrow, by our tests.", "With spin–orbit coupling a gap in r²SCAN is usually too narrow, so it needn't be nearer the real one than the gap without."], "caution": "Some of these results are doubtful; see the notes after them.", "values": {"host_band_gap_eV": 2.63, "stable_charges": [1, -1], "transition_levels": [{"charges": "+1/-1", "above_valence_band_eV": 2.26, "below_conduction_band_eV": 0.36}]}, "structure": {"cell": {"a": 3.92, "c": 11.049}, "sites": [["Be", "2g", 0, 0.5, 0.13], ["Be", "2g", 0, 0.5, 0.6103], ["Te", "1a", 0, 0, 0], ["Te", "2f", 0.5, 0.5, 0.2595], ["Se", "1d", 0, 0, 0.5]], "relaxed_in": "r²SCAN", "starting_structure": "a calculated one, made by putting other elements into a structure from the Materials Project or the Crystallography Open Database and relaxing it with the learned potential PET-OMat"}, "ground_state": {"method": "r²SCAN", "program": "our DFT code", "energy_above_hull_meV_per_atom": 28, "magnetic_order": "none"}, "notes_on_the_results": {"notes": ["Charges from +1 to −1 were calculated, in a supercell of 64 atoms whose images lie 11.1 Å apart. There, at one mean-value k-point, away from Γ, VASP relaxed ten defect structures with PBEsol, and then, with r²SCAN, the best at each charge that the defect held. A relaxation stops, often at its first step in the second functional, once it is predicted to gain under 4 meV more in the first or 8 meV in the second, and that gain is counted. One that runs out of steps may have up to 50 meV left. The size correction (after Kumagai and Oba) uses a static permittivity of 8.1 to 8.2 by axis. Of two sites it is on the one that is lowest at a charge of +1, by 0.02 eV in PBEsol. Its other charges were started only there, and on another site its levels may differ.", "VASP then ran HSE06 on three of the defect's structures and on the perfect cell, with the atoms held. Those are the states that were stable in r²SCAN or might become so, and the hybrid hasn't tested any other charge. The valence-band top is the perfect cell's highest level, moved by r²SCAN's step from its k-point to the true top, and the gap of 2.6 eV is HSE06's by our DFT code. These values leave out spin–orbit coupling, which narrows the ground state's gap by 0.28 eV.", "As the Fermi level rises through the gap, the defect's charge goes from +1 to −1. (+1/−1) lies 2.26 eV above the valence-band top and 0.36 eV below the conduction-band bottom. It takes more than one electron at once (negative U), and there the charge 0 lies 0.29 eV higher by a hydrogen-like estimate.", "Counting from the valence-band top, the study from r²SCAN's energies, in the same gap, has (+1/−1) at 2.29 eV.", "At a charge of +1, it has 4 Be at 2.57 to 2.59 Å, where Te had 4 Be at 2.43 Å. At a charge of −1, it has 3 Be at 2.49 to 2.52 Å, where Te had 4 Be at 2.43 Å (of which 1 Be is now 3.49 Å away), and 4 Be atoms have moved 0.8 to 1.0 Å off their sites.", "HSE06 often makes so wide a gap too narrow, by a few tenths of an eV or, in the widest, by over 2 eV, so levels may lie further from one edge or both than is given, and one just inside the true gap may be missed."], "on_the_method": {"known_error": "Twenty donors' levels were 0.13 eV from measured ones on average, but the eight deeper than 0.1 eV were 0.3 off and the worst 1.2."}}, "run_times": {"this_property": ["Our DFT code, r²SCAN single point (8 atoms, 50 k-points): 6 s on 4 vCPUs (AMD EPYC).", "Our DFT code, HSE06 single point with band energies (8 atoms, 50 k-points, bands at 3 k-points): 40 s on 16 vCPUs (AMD EPYC).", "Our DFT code, r²SCAN single point with band energies (8 atoms, 128 k-points, bands at 4 k-points): 10 s on 4 vCPUs (AMD EPYC).", "Our DFT code, r²SCAN DFPT Γ-point phonons, permittivity and Born charges with their ground state (8 atoms, 100 k-points, further k-points of its own for the field's response): 30 s on 16 vCPUs (AMD EPYC).", "pydefect, finite-size charge corrections, 11 runs: 2 to 3 s each on 4 vCPUs (AMD EPYC), summing to 31 s.", "Its runs, timed or not, include those on the perfect crystal, and the semilocal search for the defect's structures."]}}